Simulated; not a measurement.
{"fragment": "Rh(hfac)(CO)2", "formula": "RhC7HO4F6", "covered_by": "Al*, 10 in the cell, or 5.6 a nm²", "abbreviations": {"hfac": "hexafluoroacetylacetonate, C5HO2F6"}, "face": "Rh(211)", "about": "Part of a network of reactions for the thermal atomic layer deposition of Rh on itself. The slab was cut from the crystal at rev-vdW-DF2's lattice (a = 3.811 Å), and is 8.4 Å thick, with its lowest 50% of atoms held. It has (111) terraces three atoms wide, between (100) steps. In rev-vdW-DF2's tests of this slab with Cl, CO and an adatom, a finer k-mesh than the energies' moved an energy of adsorption by up to 0.02 eV (1.3%), a wider cell (where the site was the same) by 0.006 eV (0.4%), and more held layers by 0.03 eV (1.7%), where the percentages are of those energies' mean size. The clean slab has no moment in rev-vdW-DF2, but r²SCAN+rVV10 has a magnetic state that is 2 meV an atom lower, which isn't used.", "method": "Plane-wave PAW DFT in our DFT code. rev-vdW-DF2 made the structures and vibrations, from starts that learned potentials proposed, and r²SCAN+rVV10, optB88-vdW and RPBE are single points on those structures. optB88-vdW is close kin to rev-vdW-DF2, so their agreement shows little. RPBE has no dispersion, so it binds large fragments too weakly, to the slab and to each other. A star marks what is adsorbed. Energies are electronic, with no zero-point energy unless they say so. PET-MAD ran with D3 dispersion. The slab is Rh120, with its lowest 60 atoms held, in a cell of 1.78 nm² by 27.5 Å, with a dipole correction. Its k-mesh is 2×2 shifted for structures and 2×2 shifted for energies, which are extrapolated from a Gaussian smearing of 0.2 eV. Each energy had a search for lower electronic states. rev-vdW-DF2's also tested for a magnet, and the other methods have spin only where it found one. In a bond or a structure the slab's atoms are marked (s) and the layer's (l), and z is from the slab's highest atom under the layer alone. Atoms count as bonded within 1.22 times the sum of their covalent radii plus 0.1 Å, and hollows of different stacking aren't told apart. Wavenumbers are with the slab held still, so by the reduced mass the stretch of a bond to one of its atoms is too low, by up to about half where that atom is much the lighter. The layer is held still too, so the stretch of a heavy atom's bond to one of its light atoms can be several times too low. The layer serves as the surface. Its atoms stay near their places in the lowest arrangement found in which all touch the slab, and none of the slab's moves by over about 1.8 Å. Each energy is taken against that layer alone. Whatever the equation names is added to the whole layer. Whether such a layer would form, or last at a process's temperature, isn't tested here.", "the_layer_alone_in_rev-vdW-DF2": {"copies_by_their_bonds": {"Al to 5 Rh": 10}, "contacts_of_bonding_length_between_copies": {"Al–Al": 10}}, "known_errors": ["Against 9 binding energies of H, O and small molecules on Ru, Rh and Ir, derived from measurements, the mean absolute error was 0.33 eV (29% of the mean size) in rev-vdW-DF2, 0.49 (43%) in r²SCAN+rVV10, 0.33 (29%) in optB88-vdW and 0.29 (25%) in RPBE. In rev-vdW-DF2, all of them were too strong. RPBE's error is mostly that of NH₃ and two alkanes, which it binds too weakly or not at all. In rev-vdW-DF2, 7 differences between them of over 0.2 eV (0.61 on average) were 25% off, and 100% had the right sign. So rev-vdW-DF2 missed our pass mark (0.2 eV and 25%, with differences under 50% off and 85% right in sign). Trends between faces are barely tested. No measured case had a halogen, a precursor or a large ligand, or was on Mo or a compound.", "In all 26 whole reactions that were checked against tabulated enthalpies (of metal halides, carbonyls and RuO₄), all four methods put the way from the gaseous precursor to the film too far uphill, by a mean 1.6 to 1.9 eV a molecule (47% to 57% of the mean size). Their spread doesn't show this error, and how it's shared among the steps is unknown.", "That check is of clean faces. Among spectators only two values were checked, water's binding among O on Ru and CO's barrier to burning among O on Rh (with 0.44 of a layer, against the measured 0.5), and the mean absolute error was 0.18 eV (20% of the mean size) in rev-vdW-DF2, 0.33 (37%) in r²SCAN+rVV10, 0.18 (21%) in optB88-vdW and 0.27 (30%) in RPBE. These are too few for a pass.", "A lower arrangement may exist. A fragment that is no step's reactant has seldom had such a start.", "Of 161 random states and tops on covered faces, a search twice as long from another seed found one lower by over 0.1 eV for 29 (18%), by 1.12 eV at most, and only a higher one for 25. It found one for 1 of the 2 that had none.", "In 14 random cases with no spin in the narrower cells, VASP's r²SCAN+rVV10 gave the saddles' heights over their two ends within 0.008 eV of this program's on average (1.0% of their mean size), and 0.04 eV at worst."], "search": "The learned potential PET-MAD relaxed 112 starts, and then 96 changes to the lowest. The starts brought the free molecule down onto the layer, and as that could bond its centre to the surface, 72 more were docked. Another learned potential relaxed the lowest again, with more starts. DFT relaxed 3 of the proposed structures.", "reaction": "Rh(hfac)(CO)2(g) → Rh(hfac)(CO)2*", "its_energy_eV": {"covered": {"rev-vdW-DF2": -5.47, "r²SCAN+rVV10": -6.16, "optB88-vdW": -5.57, "RPBE": -2.78, "range": "3.38 eV, 68% of their mean size (0.69 eV without RPBE)", "signs": "agree"}, "clean": {"rev-vdW-DF2": -4.04, "r²SCAN+rVV10": -4.8, "optB88-vdW": -4.08, "RPBE": -1.51}}, "rise_from_the_clean_face_eV": {"rev-vdW-DF2": -1.43, "r²SCAN+rVV10": -1.36, "optB88-vdW": -1.49, "RPBE": -1.28, "range": "0.21 eV, 15% of their mean size (0.13 eV without RPBE)", "signs": "agree"}, "in_rev-vdW-DF2": {"bonded": "Rh to 3 Rh; C to 1 Rh (×2); O to 2 Al (×2)", "bonded_on_the_clean_face": "Rh to 5 Rh; C to 1 Rh (×4); O to 1 Rh", "bonds_to_the_slab_Å": {"Rh1–Rh(s)": [2.7, 2.71, 2.76], "C2–Rh(s)": [1.94], "C4–Rh(s)": [1.94], "O6–Al(l)": [1.91, 1.92], "O11–Al(l)": [1.91, 1.92]}, "own_bonds_Å": {"Rh1–C2": 2.1, "C2–O3": 1.18, "Rh1–C4": 2.1, "C4–O5": 1.18, "Rh1–C7": 2.22, "O6–C7": 1.4, "Rh1–C8": 2.16, "C7–C8": 1.42, "Rh1–C10": 2.22, "C8–C10": 1.42, "C10–O11": 1.4, "C10–C12": 1.52, "C12–F13": 1.36, "C12–F14": 1.34, "C12–F15": 1.36, "C7–C16": 1.52, "C16–F17": 1.34, "C16–F18": 1.36, "C16–F19": 1.36}, "bader_charge_e": -2.35, "bader_charges_e": {"Rh1": 0.31, "C2": 0.83, "O3": -1.1, "C4": 0.83, "O5": -1.1, "O6": -1.4, "C7": 0.44, "C8": -0.04, "C10": 0.44, "O11": -1.4, "C12": 1.75, "F13": -0.65, "F14": -0.62, "F15": -0.61, "C16": 1.75, "F17": -0.62, "F18": -0.61, "F19": -0.65}, "work_function_eV": {"the_layer_alone": 4.77, "with_it": 5.04}, "wavenumbers_cm-1": "37 49 58 64 66 88 90 92 109 112 138 141 177 191 205 226 228 248 278 301 304 335 375 391 393 397 407 444 454 461 470 475 489 522 567 582 612 637 646 714 769 803 852 965 1007 1045 1050 1121 1128 1204 1215 1246 1314 1473 1812 1827 3104", "structure_Å": "Rh1 0.00 0.00 1.93; C2 1.08 1.79 2.19; O3 1.37 2.33 3.20; C4 1.69 -1.21 2.20; O5 2.18 -1.59 3.20; O6 -2.82 0.83 1.97; C7 -1.78 0.88 2.91; C8 -1.35 -0.28 3.59; H9 -0.88 -0.19 4.57; C10 -1.29 -1.52 2.90; O11 -2.27 -1.88 1.96; C12 -0.83 -2.74 3.67; F13 -0.18 -3.63 2.87; F14 -0.02 -2.43 4.70; F15 -1.91 -3.40 4.18; C16 -1.84 2.19 3.68; F17 -0.98 2.22 4.71; F18 -3.10 2.37 4.19; F19 -1.60 3.26 2.88; Rh(s) -0.60 -0.13 -0.75; Rh(s) 1.32 1.68 0.27; Rh(s) 1.87 -1.03 0.27; Al(l) -3.44 2.02 0.62; Al(l) -3.00 -0.62 0.72; Al(l) -2.38 -3.22 0.62"}, "notes": ["Rh(hfac)(CO)2* is bound differently on the clean face (Rh to 5 Rh; C to 1 Rh (×4); O to 1 Rh), so the two faces' values are of unlike states."], "doubts": ["Some of these results are doubtful; see the notes after them."], "notes_on_the_results": {"doubts": ["On PET-MAD 19 of 112 starts of Rh(hfac)(CO)2* broke up, so it may split as it lands. Its state is only the lowest that stayed whole."]}, "run_times": ["a search for a fragment's layers with the learned potential PET-MAD (160 atoms): 5,094 s on 16 vCPUs (Intel Xeon).", "anneals by molecular dynamics, and relaxations with a learned potential, and not DFT (130 atoms): 38 s on one shared H100.", "relaxations with a learned potential, and not DFT, 2 runs (130 to 149 atoms): 1 to 89 s each on one shared H100.", "rev-vdW-DF2 relaxation of a slab in our DFT code, 6 runs (130 to 149 atoms): 169 to 2,133 s each on 16 vCPUs (AMD EPYC, Intel Xeon).", "rev-vdW-DF2 single point on a slab in our DFT code, with a search for lower electronic states, 4 runs (130 to 149 atoms): 129 to 1,465 s each on 16 vCPUs (Intel Xeon).", "a search for a fragment's poses with the learned potential PET-MAD (149 atoms): 3,103 s on 16 vCPUs (AMD EPYC).", "r²SCAN+rVV10 single point on a slab in our DFT code, with a search for lower electronic states, 2 runs (130 to 149 atoms): 261 to 339 s each on 16 vCPUs (AMD EPYC).", "optB88-vdW single point on a slab in our DFT code, with a search for lower electronic states, 2 runs (130 to 149 atoms): 201 to 231 s each on 16 vCPUs (Intel Xeon).", "RPBE single point on a slab in our DFT code, with a search for lower electronic states, 2 runs (130 to 149 atoms): 117 to 273 s each on 16 vCPUs (Intel Xeon).", "rev-vdW-DF2 force constants of an adsorbate by finite differences in our DFT code, 4 runs (149 atoms): 1,922 to 4,788 s each on 16 vCPUs (AMD EPYC, Intel Xeon)."]}